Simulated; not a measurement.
{"formula": "YAgO2", "space_group": "Pnma", "property": "electric field gradients and quadrupole couplings", "method": {"name": "r²SCAN", "program": "dft", "known_error": "In our tests on 74 crystals, 83 quadrupole couplings of various elements lay typically 10% from the measured ones, and within 25% four times in five, though small ones can be far off."}, "notes": ["The gradients are for atoms at rest. Vzz is the tensor's principal value of largest size. A coupling is the size of eQVzz/h, for the isotope's tabulated quadrupole moment Q (Stone, IAEA, INDC(NDS)-0833, 2021). A site's number counts its element's sites in the structure's order.", "The remaining notes are on the crystal's structure and ground state.", "r²SCAN puts Cu's and Ag's filled d levels too high, so such a compound's gap is typically 0.8 to 1.5 eV too narrow, and can close."], "caution": "Some of these results are doubtful; see the notes after them.", "values": {"sites": {"Ag": {"Vzz_1e21_V_per_m2": -19.5, "asymmetry": 0.14}, "Y": {"Vzz_1e21_V_per_m2": 5.55, "asymmetry": 0.99}, "O1": {"Vzz_1e21_V_per_m2": 5.68, "asymmetry": 0.16, "Vzz_axis": "towards a neighbouring Ag", "isotope": "17O", "quadrupole_coupling_size_MHz": 3.52, "highest_NQR_line_MHz": 1.05}, "O2": {"Vzz_1e21_V_per_m2": 6.46, "asymmetry": 0.05, "Vzz_axis": "towards a neighbouring Ag", "isotope": "17O", "quadrupole_coupling_size_MHz": 4.0, "highest_NQR_line_MHz": 1.2}}}, "structure": {"cell": {"a": 11.474, "b": 3.489, "c": 5.882}, "sites": [["Ag", "4c", 0.096, 0.25, 0.0034], ["Y", "4c", 0.3615, 0.25, 0.0006], ["O", "4c", 0.0437, 0.25, 0.6627], ["O", "4c", 0.214, 0.25, 0.2825]], "relaxed_in": "r²SCAN", "starting_structure": "a calculated one from the Open Quantum Materials Database"}, "ground_state": {"method": "r²SCAN", "program": "dft", "energy_above_hull_meV_per_atom": 57, "magnetic_order": "none"}, "notes_on_the_results": {"notes": ["By Löwdin's projections, O1's p orbital along the axis of Vzz holds 1.61 electrons, and the two across it 1.72 each on average; O2's p orbital along the axis of Vzz holds 1.61 electrons, and the two across it 1.73 each on average. These counts move charge from anions to cations, so they compare only between sites with like neighbours, and to about 0.03 electron. In our tests an imbalance of under 0.2 electron followed the gradient poorly.", "Where the asymmetry is near 1, Vzz's sign and axis say little.", "The remaining notes are on the crystal's structure and ground state.", "The crystal's relaxation began in space group P2_12_12_1 with 16 atoms in the primitive cell, and ended within 0.03 Å of the higher symmetry of space group Pnma.", "The crystal lies 57 meV per atom above another structure of this formula, one from the Materials Project in space group P6_3/mmc."]}, "run_times": {"this_property": ["r²SCAN single point with electric field gradients (16 atoms, 160 k-points): 21 s on 4 vCPUs (AMD EPYC).", "r²SCAN single point (16 atoms, 160 k-points): 31 s on 4 vCPUs (AMD EPYC).", "Together these used 3.5 vCPU-minutes."]}}